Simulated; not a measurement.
{"formula": "Ti3VRh2", "space_group": "P4/mmm", "property": "altermagnetism and spin splitting", "method": {"name": "r²SCAN", "program": "dft", "known_error": "Its classing of a given order agreed with a second analysis for all 137 antiferromagnets in our tests, so it is as sure as the calculated order and structure."}, "notes": ["In the calculated order, spins are opposed in half of the V–V pairs at 3.10 Å and in half at 4.38 Å. The real crystal's pattern can be another.", "The remaining notes are on the crystal's structure and ground state.", "r²SCAN can give a metal moments that are too large, or that the real one lacks, and can choose the wrong order."], "caution": "The crystal's structure or ground state is in some doubt; see the notes after the results.", "structure": {"cell": {"a": 3.097, "c": 9.302}, "sites": [["Ti", "1a", 0, 0, 0], ["Ti", "2g", 0, 0, 0.3346], ["V", "1d", 0.5, 0.5, 0.5], ["Rh", "2h", 0.5, 0.5, 0.1607]], "relaxed_in": "r²SCAN", "starting_structure": "a calculated one from the Alexandria database"}, "values": {"is_altermagnet": false, "largest_spin_moment_within_a_sphere_μB": 1.3}, "ground_state": {"method": "r²SCAN", "program": "dft", "energy_above_hull_meV_per_atom": 21, "magnetic_order": "antiferromagnetic"}, "notes_on_the_results": {"notes": ["It isn't an altermagnet, since a translation takes one spin's atoms to the other's, which makes the two spins' bands the same at every k-point. None of the orders that were searched is one.", "The remaining notes are on the crystal's structure and ground state.", "Another structure of this formula, one built by analogy with a form of Ti₃VGa₂, in space group Cmmm, lies 18 meV per atom below the crystal.", "In its magnetic order, a distortion strains the crystal by up to 0.2% and shifts atoms by up to 0.03 Å, which is averaged out in the structure that is given."]}}